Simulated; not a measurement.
{"formula": "Sc6SiAs2Te3", "space_group": "C2/m", "property": "optical response and colour of a metal", "method": {"name": "r²SCAN", "program": "dft", "known_error": "In our tests on 21 metals, its reflectance near 633 nm missed the measured one by 4 percentage points in the median, but by 19 to 28 in copper, TiN and AuAl₂, and in an earlier test by 38 in VN."}, "notes": ["The spectrum is that of independent particles, without local fields or spin–orbit coupling. The free electrons' damping isn't calculated, but taken as 0.1 eV. The transitions between bands are smeared by 0.1 eV, and their lifetimes, which would smooth peaks and dips, are left out.", "A reflectance is a flat surface's at normal incidence, and the colour is that of its mirror reflection in daylight. They and ε are means over polarisations. The film is free-standing and has that mean ε, and the sunlight is AM1.5G. The sphere is far smaller than the wavelength, and a value for a range is a mean over photon energy.", "The lowest plasmon is taken as the first energy at which ε₁ rises through zero with an ε₂ under 2, or under 5 if that zero is sharp. The strongest peak of energy loss can lie far higher. Over 8 eV ε₁ often grazes zero, so the plasmon can be many eV wide, and another zero could have counted. Its energy hasn't been tested against measurement."], "values": {"unscreened_plasma_energy_of_free_electrons_eV": 3.45, "least_unscreened_plasma_energy_over_polarisations_eV": 2.6, "polarisation_of_plasmon_and_onset": "in the direction in which the crystal conducts best", "lowest_plasmon_eV": 16.75, "interband_onset_eV": null, "reflectance_percent": {"450 nm": 36, "550 nm": 35, "633 nm": 38, "650 nm": 39}, "permittivity_at_633_nm": {"ε1": 7.0, "ε2": 11}, "interband_ε2": {"0.5 eV": 0.91, "0.75 eV": 1.2, "1 eV": 3.4, "1.25 eV": 8.3, "1.5 eV": 11, "2 eV": 11, "3 eV": 10, "5 eV": 8.6}, "colour_CIELAB": {"L*": 67, "a*": 2, "b*": 1, "C*": 2}, "sunlight_absorbed_by_an_opaque_piece_percent": 61, "daylight_through_a_10_nm_film_percent": 39, "width_of_hyperbolic_range_eV": 0.16, "absorption_of_a_small_sphere_in_water_um2_per_um3": {"400 to 700 nm": 13, "700 to 1350 nm": 6.1}, "mean_interband_ε2_from_800_to_2500_nm": 4.9}, "structure": {"cell": {"a": 17.632, "b": 3.983, "c": 8.116, "beta": 104.64}, "sites": [["Sc", "4i", 0.1563, 0, 0.099], ["Sc", "4i", 0.174, 0, 0.5643], ["Sc", "4i", 0.4939, 0, 0.7728], ["Si", "2a", 0, 0, 0], ["As", "4i", 0.3332, 0, 0.6662], ["Te", "2c", 0, 0, 0.5], ["Te", "4i", 0.3319, 0, 0.1673]], "relaxed_in": "r²SCAN", "starting_structure": "a calculated one from the Alexandria database"}, "ground_state": {"method": "r²SCAN", "program": "dft", "energy_above_hull_meV_per_atom": 25, "magnetic_order": "none"}, "notes_on_the_results": {"notes": ["The free electrons' plasma energy is 3.45 eV (3.9 along b, 3.8 at 49° from a and 2.6 at 35° from c). The plasmon is given for light polarised in the direction in which the crystal conducts best. That polarisation's ε₁ first rises through zero at 0.92 eV, but with an ε₂ of 6.0 that is too damped to count as a plasmon. The lowest zero that is sharp, or has little loss, is the plasmon at 16.75 eV.", "Up to 8 eV, the mean ε₂ of the transitions between bands has local peaks of 12 at 1.8 eV and 12 at 4.2 eV. For light polarised in the direction in which the crystal conducts best, the ε₂ of the transitions between bands is already over 1 at 0.3 eV, the lowest energy that is looked at, so no onset is given. But it falls under 1 higher up. Counting only energies below 5 eV, it stays there longest from 0.42 eV, and that stretch ends at 0.71 eV. A clear window, in which it stays under 1 just above the plasmon, is looked for only where the plasmon lies under 5 eV.", "At 633 nm, depending on the polarisation, the reflectance runs from 37 to 40%, a contrast of 3 points.", "Between 0.5 and 5 eV, a small sphere of it in water absorbs with its most prominent peak at 0.86 eV, where its cross-section for each volume is 13 μm² per μm³ and ε is −3.6 + 4.5i for the polarisation that absorbs most. By 5 eV that cross-section has risen further, to 56. The sphere's plasmon needs ε₁ near −3.5 and a small ε₂.", "From 0.68 eV to 0.84 eV the crystal is hyperbolic: ε₁ is negative for one polarisation and positive for another, and in both larger in size than ε₂. The loss matters least at 0.73 eV, where ε is −12 + 5.1i at 50° from a and 4.9 + 2.1i at 35° from c. Its lower end is set by the positive ε₁, and just beyond it ε is 2.0 + 2.5i at 35° from c. Its upper end is set by the negative ε₁, and just beyond it ε is −4.1 + 4.5i at 48° from a."]}, "run_times": {"this_property": ["r²SCAN single point with independent-particle optics (12 atoms, 240 k-points, 120-point k-mesh for the optics, 183 bands, k·p interpolation between the k-points): 54 s on 16 vCPUs (AMD EPYC)."]}}